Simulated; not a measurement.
{"formula": "K2ZrF6", "space_group": "Cmcm", "property": "dielectric response", "method": {"name": "r²SCAN perturbation theory, at 0 K", "program": "dft"}, "notes": ["The indices and the reflectance, at normal incidence, hold well below the gap and above the vibrations, and the polarisability is by Clausius and Mossotti's relation. A single permittivity is a mean over directions, and the single index and the reflectance follow from the mean electronic permittivity. The principal indices are listed lowest first, and the birefringence is their spread.", "Tensors have x along a and y in the plane of a and b, and a Born tensor is that of the atom at its site's listed position, with a row for each direction of the field. An element's sites are numbered in the structure's order.", "The listed frequencies are harmonic, at Γ and transverse, with each degenerate set given once, and a negative one is imaginary. Stability away from Γ wasn't calculated.", "The remaining notes are on the crystal's structure and ground state.", "A measured crystal that otherwise matches it is reported with a distortion to a lower symmetry, which the calculated one lacks.", "The gap of a halide in r²SCAN is typically 25 to 35% too narrow, by our tests."], "structure": {"cell": {"a": 6.569, "b": 11.459, "c": 6.872}, "sites": [["K", "8f", 0, 0.1553, -0.0001], ["Zr", "4c", 0, 0.5521, 0.25], ["F", "8f", 0, 0.3996, 0.0476], ["F", "8g", 0.1905, 0.6995, 0.25], ["F", "8g", 0.2071, 0.9917, 0.25]], "relaxed_in": "r²SCAN", "starting_structure": "a calculated one from the Materials Project"}, "values": {"static_permittivity": null, "electronic_permittivity": 2.25, "ionic_permittivity": null, "refractive_index": 1.5, "principal_refractive_indices": [1.487, 1.506, 1.509], "birefringence": 0.022, "reflectance_below_the_gap": 0.04, "electronic_polarisability_Å3_per_formula_unit": 9.09, "static_permittivity_tensor": null, "electronic_permittivity_tensor": [[2.27, 0, 0], [0, 2.21, 0], [0, 0, 2.28]], "born_charges_e": [{"site": "K", "mean": 1.22, "tensor": [[1.26, 0, 0], [0, 1.23, -0.08], [0, -0.05, 1.17]]}, {"site": "Zr", "mean": 4.45, "tensor": [[4.48, 0, 0], [0, 4.05, 0], [0, 0, 4.83]]}, {"site": "F1", "mean": -1.17, "tensor": [[-0.62, 0, 0], [0, -1.04, -0.25], [0, -0.25, -1.85]]}, {"site": "F2", "mean": -1.13, "tensor": [[-1.17, -0.39, 0], [-0.38, -1.36, 0], [0, 0, -0.87]]}, {"site": "F3", "mean": -1.15, "tensor": [[-1.71, -0.37, 0], [-0.33, -0.86, 0], [0, 0, -0.87]]}], "infrared_active_frequencies_cm-1": [80, 92, 126, 135, 150, 170, 182, 195, 239, 295, 302, 306, 332, 361, 370, 375, 390, 448, 451, 542], "permittivity_that_each_adds": null, "other_optical_frequencies_cm-1": [-36, 70, 87, 99, 111, 117, 119, 133, 134, 151, 156, 158, 172, 185, 191, 203, 235, 242, 252, 299, 307, 321, 349, 368, 371, 378, 422, 443, 444, 454, 522], "highest_polar_longitudinal_frequency_cm-1": 564}, "measured": ["Measured on K2ZrF6 (monoclinic, C2/c): refractive index 1.465.", "Measured on K2ZrF6 (monoclinic, C2/c): refractive index 1.455 (at 589 nm)."], "ground_state": {"method": "r²SCAN", "program": "dft", "energy_above_hull_meV_per_atom": 0, "magnetic_order": "none"}, "notes_on_the_results": {"notes": ["The static permittivity is too unsure to count as a result. A vibration at Γ is imaginary, at 36i cm⁻¹, so in r²SCAN the crystal would distort, unless zero-point motion or heat holds it. The ions' response holds only at a minimum. Moving the atoms along the vibration at 36i cm⁻¹ would lower the space group to C2/c. As calculated, the static permittivity would be 8.70 along a, 6.16 along b and 9.36 along c, with a mean of 8.07.", "The lowest optical vibration's kinetic energy is 81% F and 19% K, and the highest one's 100% F.", "By site, the lowest vibration's kinetic energy is 32% F3, 31% F1, 19% K and 17% F2.", "The structure's symmetry forbids piezoelectricity."], "on_the_method": {"known_error": "In our tests against measurements, in r²SCAN, electronic permittivities under 5, in transition metals' compounds, were typically 10% off (4 crystals)."}}, "run_times": {"this_property": ["r²SCAN DFPT Γ-point phonons, permittivity and Born charges with their ground state (18 atoms, 36 k-points, further k-points of its own for the field's response): 17 s on 16 vCPUs (AMD EPYC)."]}}